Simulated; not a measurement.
{"formula": "K3Er3ZrS8", "space_group": "R-3m", "property": "relaxed structure and formation energy", "method": {"name": "r²SCAN+rVV10", "program": "our DFT code"}, "notes": ["A learned potential took the relaxation's first steps, and DFT finished it. No distortion of lower symmetry was looked for, except any that an order of spins or orbitals brings, so the crystal may be unstable against one.", "The hull is built from a list of measured and predicted phases of these elements, in the same method. Most of those were relaxed by a learned potential and then loosely by DFT, which in a few left the potential's cell as it was.", "A label such as S1 counts that element's sites, in the structure's order.", "Our list of phases has no other structure of this formula, so none was compared.", "Er is calculated as trivalent, with its 4f electrons held in the core, so their moment and levels are left out. Its PAW file is pslibrary's, regenerated with an added f projector that was set by agreement with VASP.", "Holding 4f in the core leaves false steps in formation energy from one lanthanide to the next. The energy above the hull mostly cancels these steps. A frozen 4f shell overstates the lanthanides' contraction. In our r²SCAN tests against measured cells, insulators' volumes were typically 2% too large with Pr or Nd and 1 to 2% too small with Dy to Tm, against 0.5% too large with Y, La or Lu.", "The gap in r²SCAN+rVV10 is usually too narrow, but the 4f levels that are left out, above all Pr's and Tb's, can really lie inside a wide gap, and make the real one narrower still."], "values": {"formation_energy_eV_per_atom": -2.13, "energy_above_hull_meV_per_atom": 0, "band_gap_eV": 2.15, "gap_is_direct": true, "least_direct_gap_eV": 2.15, "density_g_per_cm3": 4.13, "volume_Å3_per_atom": 25.93, "magnetic_order_without_4f_moments": "none", "dimensions_of_bonding": 3, "is_polar": false, "nearest_neighbours_Å": {"Zr–S": 2.6, "Er–S": 2.7, "K–S": 3.15}, "neighbours": {"K": "6 S at 3.15 Å [KS₆ octahedron, angles 73 to 107°]", "Er": "6 S (2 at 2.70 and 4 at 2.71 Å) [ErS₆ octahedron, angles 83 to 97°]", "Zr": "6 S at 2.60 Å [ZrS₆ octahedron]", "S1": "3 Er at 2.70 Å and 3 K at 3.15 Å", "S2": "1 Zr at 2.60 Å, 2 Er at 2.71 Å and 2 K at 3.15 Å"}, "shortest_distances_of_other_pairs_Å": {"K–K": 3.9, "Er–Er": 3.9, "Er–Zr": 3.9}, "lowest_mixture_of_other_formulas": [{"formula": "KErS2", "space_group": "R-3m", "share_of_atoms": 0.8, "formation_energy_eV_per_atom": -2.207, "structure_is_from": "the Materials Project"}, {"formula": "ZrS2", "space_group": "P-3m1", "share_of_atoms": 0.2, "formation_energy_eV_per_atom": -1.796, "structure_is_from": "the Materials Project"}], "energy_above_that_mixture_meV_per_atom": -5}, "structure": {"cell": {"a": 7.804, "c": 22.124}, "sites": [["K", "9d", 0.5, 0, 0.5], ["Er", "9e", 0.5, 0, 0], ["Zr", "3a", 0, 0, 0], ["S", "6c", 0, 0, 0.2662], ["S", "18h", 0.1601, 0.8399, 0.0651]], "relaxed_in": "r²SCAN+rVV10", "before_relaxation": {"source": "a calculated one from the Alexandria database", "space_group": "R-3m", "cell": {"a": 7.872, "c": 22.49}, "sites": [["K", "9d", 0.5, 0, 0.5], ["Er", "9e", 0.5, 0, 0], ["Zr", "3a", 0, 0, 0], ["S", "6c", 0, 0, 0.2669], ["S", "18h", 0.1599, 0.8401, 0.0643]]}}, "notes_on_the_results": {"notes": ["Through its 6 S, Er shares edges with 4 Er and 2 Zr. Through its 6 S, Zr shares edges with 6 Er. That count leaves out K.", "The formation energy is relative to bcc K, hcp Er (taken without spin, though weak 5d moments would lower that metal by about 20 meV per atom in r²SCAN with 4f frozen), ω-Zr (lower in r²SCAN+rVV10 than its usual form) and orthorhombic S₈.", "No moments survive from a start with parallel spins.", "The band gap is direct, at Γ."], "on_the_method": {"known_error": "On compounds with a large volume per atom in our tests, it missed measured formation enthalpies by 0.06 eV per atom and volumes by 1.7% on average. Its competing phases and elements may have used any of our builds. Put on one zero, their energies agreed within 0.13 meV per atom in nine of ten, but about one magnetic run in fifty ended in another state."}}, "run_times": {"relaxation_and_ground_state": ["The learned potential PET-OMat, first guess at the structure, which DFT may not use (15 atoms): 7 s on 4 vCPUs (AMD EPYC).", "Our DFT code, r²SCAN+rVV10 single point, 2 runs (15 atoms): 7 s (25 k-points, spin-polarised) and 7 s (100 k-points) on 4 vCPUs (AMD EPYC).", "Our DFT code, r²SCAN+rVV10 relaxation (15 atoms, 25 k-points, 5 steps): 9 s on 4 vCPUs (AMD EPYC).", "Our DFT code, r²SCAN+rVV10 single point with band energies (15 atoms, 25 k-points, bands at 38 k-points): 4 s on 16 vCPUs (AMD EPYC).", "Our DFT code, r²SCAN+rVV10 single point with band energies (15 atoms, 25 k-points, bands at 3 k-points): 5 s on 4 vCPUs (AMD EPYC).", "Together these used 3.4 vCPU-minutes."]}}